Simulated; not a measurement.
{"formula": "RbZn13", "space_group": "Fm-3c", "property": "optical response and colour of a metal", "method": {"name": "r²SCAN", "program": "dft", "known_error": "In our tests on 21 metals, its reflectance near 633 nm missed the measured one by 4 percentage points in the median, but by 19 to 28 in copper, TiN and AuAl₂, and in an earlier test by 38 in VN."}, "notes": ["The spectrum is that of independent particles, without local fields or spin–orbit coupling. The free electrons' damping isn't calculated, but taken as 0.1 eV. The transitions between bands are smeared by 0.1 eV, and their lifetimes, which would smooth peaks and dips, are left out.", "A reflectance is a flat surface's at normal incidence, and the colour is that of its mirror reflection in daylight. They and ε are means over polarisations. The film is free-standing and has that mean ε, and the sunlight is AM1.5G. The sphere is far smaller than the wavelength, and a value for a range is a mean over photon energy. The dip is the lowest clear local minimum from 390 to 750 nm, and its place is only rough.", "The lowest plasmon is taken as the first energy at which ε₁ rises through zero with an ε₂ under 2, or under 5 if that zero is sharp. The strongest peak of energy loss can lie far higher. Over 8 eV ε₁ often grazes zero, so the plasmon can be many eV wide, and another zero could have counted. Its energy hasn't been tested against measurement."], "values": {"unscreened_plasma_energy_of_free_electrons_eV": 3.47, "lowest_plasmon_eV": 10.84, "interband_onset_eV": null, "reflectance_percent": {"450 nm": 70, "550 nm": 68, "633 nm": 70, "650 nm": 71}, "permittivity_at_633_nm": {"ε1": -15, "ε2": 34}, "dip_in_reflectance": {"wavelength_nm": 480, "reflectance_percent": 68}, "interband_ε2": {"0.5 eV": 28, "0.75 eV": 72, "1 eV": 71, "1.25 eV": 79, "1.5 eV": 53, "2 eV": 32, "3 eV": 17, "5 eV": 3.3}, "plasmonic_quality_−ε1/ε2_at_633_nm": 0.44, "colour_CIELAB": {"L*": 86, "a*": 1, "b*": -1, "C*": 2}, "sunlight_absorbed_by_an_opaque_piece_percent": 30, "daylight_through_a_10_nm_film_percent": 13, "absorption_of_a_small_sphere_in_water_um2_per_um3": {"400 to 700 nm": 8.6, "700 to 1350 nm": 2.3}, "mean_interband_ε2_from_800_to_2500_nm": 66}, "structure": {"cell": {"a": 12.212}, "sites": [["Rb", "8a", 0.25, 0.25, 0.25], ["Zn", "8b", 0, 0, 0], ["Zn", "96i", 0, 0.1183, 0.1797]], "relaxed_in": "r²SCAN", "starting_structure": "a calculated one from the Materials Project"}, "ground_state": {"method": "r²SCAN", "program": "dft", "energy_above_hull_meV_per_atom": 0, "magnetic_order": "none"}, "notes_on_the_results": {"notes": ["The mean ε₁ first rises through zero at 0.37 eV, but with an ε₂ of 37 that is too damped to count as a plasmon. The lowest zero that is sharp, or has little loss, is the plasmon at 10.84 eV.", "Up to 8 eV, the mean ε₂ of the transitions between bands has a local peak of 83 at 1.2 eV. It is already over 1 at 0.3 eV, the lowest energy that is looked at, so no onset is given. A clear window, in which it stays under 1 just above the plasmon, is looked for only where the plasmon lies under 5 eV.", "The absorption of a small sphere of it in water has no strong, clear peak between 0.5 and 5 eV, but rises to 104 μm² per μm³ by 5 eV. The sphere's plasmon needs ε₁ near −3.5 and a small ε₂."]}, "run_times": {"this_property": ["r²SCAN single point with independent-particle optics (28 atoms, 5×5×5 k-mesh, 302 bands, k·p interpolation between the k-points): 3.0 min on 4 vCPUs (AMD EPYC)."]}}